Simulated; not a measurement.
{"formula": "Au4InGaBi2", "space_group": "P2/m", "property": "plasma frequency and Fermi velocity", "method": {"name": "r²SCAN", "program": "The DFT code and BoltzTraP2 26.3.1", "known_error": "In our tests on 28 metals, its plasma frequencies missed the measured ones by 13% in the median and were mostly too high, most of all in the magnets Fe and FeSn, at 1.7 and 2.6 times the measured."}, "notes": ["BoltzTraP2 interpolated the bands from 6360 irreducible k-points. The sums over the Fermi surface are at 300 K, without spin–orbit coupling. The plasma frequency is Drude's, unscreened. All electrons are taken to have one mean free path λ, which isn't calculated. Correlations that make electrons heavier are left out."], "values": {"plasma_frequency_eV": 7.62, "rms_fermi_velocity_1e5_m_per_s": 11.0, "resistivity_times_mean_free_path_1e-16_ohm_m2": 9.82, "lowest_plasma_frequency_eV": 7.09, "highest_plasma_frequency_eV": 8.28, "resistivity_times_mean_free_path_along_best_axis_1e-16_ohm_m2": 8.26, "resistivity_times_mean_free_path_along_worst_axis_1e-16_ohm_m2": 11.4}, "structure": {"cell": {"a": 6.377, "b": 4.216, "c": 7.338, "beta": 112.26}, "sites": [["Au", "2m", 0.1998, 0, 0.7208], ["Au", "2n", 0.2116, 0.5, 0.2505], ["In", "1a", 0, 0, 0], ["Ga", "1f", 0, 0.5, 0.5], ["Bi", "1e", 0.5, 0.5, 0], ["Bi", "1g", 0.5, 0, 0.5]], "relaxed_in": "r²SCAN", "starting_structure": "a calculated one from the Alexandria database"}, "ground_state": {"method": "r²SCAN", "program": "dft", "energy_above_hull_meV_per_atom": 77, "magnetic_order": "none"}, "notes_on_the_results": {"notes": ["The plasma frequency is 8.28 eV normal to the bc plane, 7.46 along b and 7.09 along c, with a root mean square of 7.62. On their own k-mesh, these sums have 0.42 states per eV and atom at the Fermi level.", "The resistivity times λ is 8.26 × 10⁻¹⁶ Ω m² normal to the bc plane, 10.4 along b and 11.4 along c, with a harmonic mean of 9.82."]}, "run_times": {"this_property": ["r²SCAN single point with band energies, 14 runs (8 atoms, 240 k-points): from 10 s (bands at 117 k-points) to 34 s (bands at 1,272 k-points) on 16 vCPUs (AMD EPYC), summing to 5.1 min.", "BoltzTraP2, band interpolation and Boltzmann transport, 4 runs (8 atoms, 8 bands): from 14 s (117 irreducible k-points) to 34 s (2,360 irreducible k-points) on 4 vCPUs (Intel Xeon), summing to 82 s.", "BoltzTraP2, band interpolation and Boltzmann transport (8 atoms, 8 bands, 6,360 irreducible k-points): 1.8 min on 32 vCPUs (Intel Xeon).", "Together these used 2.4 vCPU-hours."]}}